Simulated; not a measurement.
{"formula": "Cs2MnNp2Se6", "space_group": "C2/m", "property": "effective masses", "method": {"name": "r²SCAN+rVV10 without spin–orbit coupling or phonons, as the bare bands' conductivity masses, averaged over each edge's carriers at 300 K", "program": "The DFT code and BoltzTraP2 26.3.1"}, "notes": ["A carrier's mass is the harmonic mean over directions.", "The distance to the next band is the least at one k-point, among the states within 0.1 eV of the edge.", "The masses are averaged over magnetic domains.", "The moments are held in their order, which a real crystal may have lost at 300 K. Another order, even of nearly the same energy, can halve or double a heavy mass.", "Values are capped at 50 mₑ. A heavier mass is only rough, and the interpolation's noise can make it far too light.", "In reality an actinide's 5f bands are much changed by spin–orbit coupling and by correlation, which are left out, so the figures for any edge that is made of them are only a rough guide.", "The remaining notes are on the crystal's structure and ground state.", "A partly filled 5f shell has several states in r²SCAN, and a calculation can end in one that is up to 0.1 eV per atom above the lowest, with another gap and another ranking of the magnetic orders.", "The ground state's moments on neptunium are the spins alone, without the orbital moments that spin–orbit coupling brings. The real moments on neptunium, and their order, may be quite different, or they may vanish.", "r²SCAN puts the filled 5f levels of neptunium too high and the empty ones too low, so the real gap may be much wider than r²SCAN's.", "r²SCAN+rVV10 can choose the wrong magnetic order, or give one to a crystal that really has none."], "caution": "Some of these results are doubtful; see the notes after them.", "values": {"electron_mass_mₑ": 31, "electron_masses_by_direction_mₑ": {"along a": 19, "along b": 26, "normal to the ab plane": "over 50"}, "electron_density_of_states_mass_mₑ": 17, "effective_density_of_conduction_states_at_300_K_per_cm3": 1.8e+21, "distance_to_the_next_conduction_band_of_its_spin_eV": 0.01, "hole_mass_mₑ": 19, "hole_masses_by_direction_mₑ": {"at 14° from the normal to the bc plane": 15, "along b": 16, "at 14° from c": 32}, "hole_density_of_states_mass_mₑ": 9.4, "effective_density_of_valence_states_at_300_K_per_cm3": 7.2e+20, "distance_to_the_next_valence_band_of_its_spin_eV": 0.06}, "structure": {"cell": {"a": 7.095, "b": 12.212, "c": 8.802, "beta": 105.43}, "sites": [["Cs", "4g", 0, 0.1662, 0], ["Mn", "2c", 0, 0, 0.5], ["Np", "4h", 0, 0.333, 0.5], ["Se", "4i", 0.2684, 0, 0.3197], ["Se", "8j", 0.2253, 0.1635, 0.6813]], "relaxed_in": "r²SCAN+rVV10", "starting_structure": "a calculated one from the Alexandria database"}, "ground_state": {"method": "r²SCAN+rVV10", "program": "dft", "energy_above_hull_meV_per_atom": 47, "magnetic_order": "antiferromagnetic"}, "notes_on_the_results": {"notes": ["Electrons: 18.6 mₑ along a, 25.6 along b and 320 normal to the ab plane, with a harmonic mean of 31.3. Their density-of-states mass, with all bands and valleys, is 17.1 mₑ. At the edge's own wavevector, the next band of its spin lies 0.08 eV higher. Among the states within 0.1 eV of the edge, that vertical distance falls to about 0.01 eV.", "HSE06 puts a band edge in another valley, so the masses may differ from these.", "The gap of these bands, 0.87 eV, is well under HSE06's, 1.85, so their edges may be other states than the real ones, or have other shapes.", "The magnetic cell is twice as large as the crystal's primitive cell. That folds the bands, so the next band can be the same one, brought from another wavevector."], "on_the_method": {"known_error": "We have no test on magnets or on bands as narrow as its electrons' and holes', whose masses depend strongly on the functional, and whose real carriers often hop as small polarons."}}, "run_times": {"this_property": ["r²SCAN+rVV10 single point with band energies, 5 runs (22 atoms, 64 k-points, spin-polarised): from 3.6 min (bands at 1 k-point) to 8.2 min (bands at 43 k-points) on 16 vCPUs, summing to 33 min.", "BoltzTraP2, band interpolation and Boltzmann transport (22 atoms, 20 bands, 291 irreducible k-points): 4 s on 4 vCPUs (AMD EPYC).", "Together these used 8.8 vCPU-hours."]}}